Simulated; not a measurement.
{"formula": "LaYNi2P2", "space_group": "P-3m1", "property": "electric field gradients and quadrupole couplings", "method": {"name": "r²SCAN", "program": "our DFT code", "known_error": "In our tests on 74 crystals, 83 quadrupole couplings of various elements lay typically 10% from the measured ones, and within 25% four times in five, though small ones can be far off."}, "notes": ["The gradients are for atoms at rest. Vzz is the tensor's principal value of largest size. A coupling is the size of eQVzz/h, for the isotope's tabulated quadrupole moment Q (Stone, IAEA, INDC(NDS)-0833, 2021).", "The gradient at Ni is less sure than the known error says. In our repeats of gradients over 0.3 × 10²¹ V/m² that passed our other checks, our DFT code's and VASP's sizes differed by over a quarter at 17 of 48 sites of Ni and 12 of 44 of Ir, against 4% of all others."], "caution": "Some of these results are doubtful; see the notes after them.", "structure": {"cell": {"a": 3.933, "c": 8.027}, "sites": [["La", "1a", 0, 0, 0], ["Y", "1b", 0, 0, 0.5], ["Ni", "2d", "1/3", "2/3", 0.2581], ["P", "2d", "1/3", "2/3", 0.7337]], "relaxed_in": "r²SCAN", "starting_structure": "a calculated one from the Alexandria database"}, "values": {"sites": {"La": {"Vzz_1e21_V_per_m2": -8.19, "asymmetry": 0.0, "Vzz_axis": "along c", "isotope": "139La", "quadrupole_coupling_size_MHz": 40.8, "highest_NQR_line_MHz": 8.74}, "Y": {"Vzz_1e21_V_per_m2": -1.5, "asymmetry": 0.0}, "Ni": {"Vzz_1e21_V_per_m2": 6.62, "asymmetry": 0.0, "isotope": "61Ni", "quadrupole_coupling_size_MHz": 25.9, "highest_NQR_line_MHz": 13.0}, "P": {"Vzz_1e21_V_per_m2": -0.93, "asymmetry": 0.0}}}, "ground_state": {"method": "r²SCAN", "program": "our DFT code", "energy_above_hull_meV_per_atom": 3, "magnetic_order": "none"}, "notes_on_the_results": {"notes": ["At Y, Ni and P, a coarser mesh of k-points may change the gradient by up to a quarter, or by 0.04 × 10²¹ V/m² where it is small."]}, "run_times": {"this_property": ["Our DFT code, r²SCAN single point with electric field gradients (6 atoms, 4,320 k-points): 16 s on 16 vCPUs (AMD EPYC).", "Our DFT code, r²SCAN single point with electric field gradients (6 atoms, 1,944 k-points): 24 s on 4 vCPUs (AMD EPYC).", "Together these used 5.9 vCPU-minutes."]}}